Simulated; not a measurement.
{"formula": "La4O4Se3", "space_group": "Amm2", "property": "surface energy and band edges", "of": {"face": "(0 1 0)", "terminations": ["Se (out of La4O4Se3), with La4O4Se (out of La4O4Se3) at 2.05 Å and La4O4Se3 at 4.11 Å beneath it as cut", "2 Se (out of La4O4Se3), with La4O4Se2 (out of La4O4Se3) at 2.05 Å and La4O4Se3 at 4.11 Å beneath it as cut"]}, "method": {"name": "r²SCAN on a slab, with HSE06 for the band edges that are marked so", "program": "dft", "known_error": "In our tests on ten faces, ionisation energies were on average 0.4 eV off in HSE06 and 0.8 in r²SCAN, and up to 1.1 and 1.7 too low (MgO), and seven faces' affinities 0.3 and 0.4 eV off on average, and up to 0.9 and 1.2; the surface energy is untested."}, "notes": ["The band edges are the crystal's own, and leave out the face's states in the gap, which either side may hold.", "The cut isn't flat, but goes round some atoms.", "The cut breaks 12.3 La–Se (3.21 to 3.34 Å), 7.0 La–O (2.35 to 2.43 Å) and 3.5 Se–Se (3.10 Å) bonds per nm², for the two new faces together.", "The slab's two sides differ, so its energy and stress are their means, and any pair of numbers is in the order of the terminations.", "The slab is bare and stoichiometric. A learned potential (PET-OMat) chose its cut and starting positions, from which r²SCAN relaxed it, with its middle held. A reconstruction may have been missed.", "The remaining notes are on the crystal's structure and ground state.", "The gap in r²SCAN is typically 20 to 30% too narrow, by our tests."], "caution": "Some of these results are doubtful; see the notes after them.", "structure": {"cell": {"a": 8.57, "b": 4.107, "c": 13.242}, "sites": [["La", "2a", 0, 0, 0], ["La", "2b", 0.5, 0, 0.0174], ["La", "4c", 0.2368, 0, 0.6844], ["O", "2a", 0, 0, 0.5864], ["O", "2b", 0.5, 0, 0.6148], ["O", "4c", 0.2439, 0, 0.0892], ["Se", "2a", 0, 0, 0.3105], ["Se", "4c", 0.3549, 0, 0.3568]], "relaxed_in": "r²SCAN", "starting_structure": "a measured one from the Crystallography Open Database", "slab": {"atoms": 88, "thickness_A": 16.4, "surface_cell": {"a": 8.57, "b": 13.24, "gamma": 90.0}}}, "values": {"mean_surface_energy_J_per_m2": 0.98, "ionisation_energy_eV": [5.06, 5.56], "electron_affinity_eV": [3.23, 3.73], "ionisation_energy_hse06_eV": [5.26, 5.76], "electron_affinity_hse06_eV": [3.01, 3.51], "filled_surface_states_above_valence_top_eV": 0.3, "mean_tensile_surface_stress_averaged_over_directions_N_per_m": 0.7, "outer_atoms_move_out_from_slab_middle_A": [{"Se": -0.44}, {"Se": -0.09}]}, "ground_state": {"method": "r²SCAN", "program": "dft", "energy_above_hull_meV_per_atom": 0, "magnetic_order": "none"}, "notes_on_the_results": {"notes": ["The final run leaves forces of up to 0.35 eV/Å, so the slab isn't fully relaxed.", "The surface stress isn't converged with thickness: a thinner slab gives 0.9 N/m."]}, "run_times": {"this_property": ["The learned potential PET-OMat, first guess at the structure, which DFT may not use (11 atoms): 9 s on 4 vCPUs (Intel Xeon).", "The learned potential PET-OMat, screening and relaxations of candidate slabs, 4 runs (at most 128 atoms): from 69 s (1 face) to 2.8 min (13 faces) on 16 vCPUs, summing to 6.6 min.", "r²SCAN single point, 19 runs: from 27 s (33 atoms, 15 k-points, cell with vacuum) to 17 min (110 atoms, 28 k-points, cell with vacuum) on 16 vCPUs (AMD EPYC), summing to 47 min.", "r²SCAN single point, 10 runs: from 14 s (11 atoms, 45 k-points) to 60 s (55 atoms, 2 k-points, cell with vacuum) on 4 vCPUs (AMD EPYC), summing to 5.5 min.", "r²SCAN relaxation in a fixed cell, 4 runs (cell with vacuum): from 50 s (44 atoms, 8 k-points, 6 steps) to 2.2 min (66 atoms, 8 k-points, 9 steps) on 16 vCPUs (AMD EPYC), summing to 6.1 min.", "r²SCAN single point with band energies, 2 runs (cell with vacuum): 3.3 min (66 atoms, 10 k-points, bands at 21 k-points) and 4.1 min (88 atoms, 6 k-points, bands at 14 k-points) on 16 vCPUs (AMD EPYC).", "r²SCAN single point with band energies, 2 runs (11 atoms, bands at 1 k-point): 13 s (48 k-points) and 13 s (45 k-points) on 4 vCPUs (AMD EPYC).", "HSE06 single point with band energies (11 atoms, 48 k-points, bands at 2 k-points): 33 s on 16 vCPUs (AMD EPYC).", "HSE06 single point, 2 runs (cell with vacuum): 22 min (44 atoms, 3 k-points) and 27 min (55 atoms, 2 k-points) on 16 vCPUs (AMD EPYC).", "Together these used 31 vCPU-hours.", "These runs were for 7 cuts of its faces together."]}}